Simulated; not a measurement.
{"formula": "Zr2NiGe", "space_group": "P2_1/m", "property": "relaxed structure and formation energy", "method": {"name": "r²SCAN", "program": "dft", "known_error": "On alloys and other crystals with few anions or none in our tests, it missed measured formation enthalpies by 0.05 eV per atom and volumes by 1.5% on average. Its competing phases and elements may have used one too. Put on one zero, their energies agreed within 0.13 meV per atom in nine of ten, but about one magnetic run in fifty ended in another state."}, "notes": ["A learned potential took the relaxation's first steps, and DFT finished it. No distortion of lower symmetry was looked for, except any that an order of spins or orbitals brings, so the crystal may be unstable against one.", "The hull is built from a list of measured and predicted phases of these elements, in the same method. Most of those were relaxed by a learned potential and then loosely by DFT, which in a few left the potential's cell as it was.", "In our tests the cohesive energies of 22 transition metals missed by 0.4 eV per atom on average, and a compound carries its elements' errors in proportion.", "The states at the Fermi level are averaged over about 0.1 eV.", "A label such as Zr1 counts that element's sites, in the structure's order.", "The formation energy is relative to ω-Zr (lower in r²SCAN than its usual form), ferromagnetic fcc Ni and diamond Ge.", "Our list of phases has no other structure of this formula, so none was compared."], "values": {"formation_energy_eV_per_atom": -0.699, "energy_above_hull_meV_per_atom": 44, "cohesive_energy_eV_per_atom": 5.68, "band_gap_eV": 0.0, "states_at_fermi_level_per_eV_per_atom": 0.79, "unenhanced_sommerfeld_coefficient_mJ_per_K2_per_mol_of_atoms": 1.85, "density_g_per_cm3": 7.27, "volume_Å3_per_atom": 17.92, "magnetic_order": "none", "dimensions_of_bonding": 3, "is_polar": false, "nearest_neighbours_Å": {"Ni–Ge": 2.45, "Zr–Ni": 2.65}, "neighbours": {"Zr1": "4 Ni (2 at 2.65, 1 at 2.81 and 1 at 2.97 Å), 3 Ge (2 at 2.83 and 1 at 2.90 Å) and 7 Zr at 3.31 to 3.59 Å", "Zr2": "3 Ni (2 at 2.71 and 1 at 3.00 Å), 4 Ge (2 at 2.80, 1 at 2.82 and 1 at 2.86 Å) and 9 Zr at 3.41 to 3.75 Å", "Ni": "2 Ge at 2.45 Å and 7 Zr at 2.65 to 3.00 Å", "Ge": "2 Ni at 2.45 Å (100° apart) and 7 Zr at 2.80 to 2.90 Å"}, "shortest_distances_of_other_pairs_Å": {"Ni–Ni": 3.75, "Ge–Ge": 3.75}, "lowest_mixture_of_other_formulas": [{"formula": "Zr5Ge3", "space_group": "P6_3/mcm", "share_of_atoms": 0.4, "formation_energy_eV_per_atom": -0.874, "structure_is_from": "the Materials Project"}, {"formula": "ZrNi", "space_group": "Cmcm", "share_of_atoms": 0.3, "formation_energy_eV_per_atom": -0.456, "structure_is_from": "the Materials Project"}, {"formula": "ZrNiGe", "space_group": "F-43m", "share_of_atoms": 0.3, "formation_energy_eV_per_atom": -0.855, "structure_is_by_analogy": true}], "energy_above_that_mixture_meV_per_atom": 44}, "structure": {"cell": {"a": 5.407, "b": 3.747, "c": 7.577, "beta": 110.99}, "sites": [["Zr", "2e", 0.2095, 0.25, 0.4393], ["Zr", "2e", 0.2169, 0.25, 0.9152], ["Ni", "2e", 0.6533, 0.25, 0.2956], ["Ge", "2e", 0.6584, 0.25, 0.7918]], "relaxed_in": "r²SCAN", "before_relaxation": {"source": "a calculated one from the Alexandria database", "space_group": "P2_1/m", "cell": {"a": 5.441, "b": 3.802, "c": 7.52, "beta": 110.89}, "sites": [["Zr", "2e", 0.2063, 0.25, 0.4379], ["Zr", "2e", 0.2151, 0.25, 0.915], ["Ni", "2e", 0.6491, 0.25, 0.2949], ["Ge", "2e", 0.66, 0.25, 0.7918]]}}, "notes_on_the_results": {"notes": ["The relaxed crystal is itself among the listed phases, one from Alexandria.", "No lower state came from starting with parallel or opposed spins."]}, "run_times": {"relaxation_and_ground_state": ["The learned potential PET-OMat, first guess at the structure, which DFT may not use (8 atoms): 10 s on 4 vCPUs (AMD EPYC).", "r²SCAN single point, 9 runs (8 atoms): from 11 s (240 k-points, light settings) to 42 s (240 k-points, spin-polarised, light settings) on 4 vCPUs (AMD EPYC), summing to 3.0 min.", "r²SCAN single point, 5 runs: from 14 s (8 atoms, 630 k-points) to 37 s (16 atoms, 135 k-points, spin-polarised, light settings) on 16 vCPUs (AMD EPYC), summing to 2.0 min.", "r²SCAN relaxation (8 atoms, 270 k-points, 5 steps): 17 s on 16 vCPUs (AMD EPYC).", "r²SCAN single point with band energies (8 atoms, 324 k-points, bands at 416 k-points): 24 s on 16 vCPUs (AMD EPYC).", "Together these used 56 vCPU-minutes."]}}